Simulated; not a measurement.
{"formula": "Ca2CoTeO6", "space_group": "P2_1/c", "property": "altermagnetism and spin splitting", "method": {"name": "r²SCAN+U (U = 2.3 eV on Co)", "program": "dft", "known_error": "Its classing of a given order agreed with a second analysis for all 137 antiferromagnets in our tests, so it is as sure as the calculated order and structure."}, "notes": ["The values leave out spin–orbit coupling.", "The remaining notes are on the crystal's structure and ground state.", "In our tests on oxides, the gap in r²SCAN with a U missed measured ones by 0.5 eV on average, and was about as often too wide as too narrow.", "r²SCAN+U can choose the wrong magnetic order, or give one to a crystal that really has none."], "structure": {"cell": {"a": 5.44, "b": 5.606, "c": 9.429, "beta": 124.88}, "sites": [["Ca", "4e", 0.2357, 0.0523, 0.7494], ["Co", "2a", 0, 0, 0], ["Te", "2d", 0.5, 0, 0.5], ["O", "4e", 0.1664, 0.1911, 0.4538], ["O", "4e", 0.2606, 0.7163, 0.4477], ["O", "4e", 0.3559, 0.0327, 0.2605]], "relaxed_in": "r²SCAN+U (U = 2.3 eV on Co)", "starting_structure": "a calculated one from the Materials Project"}, "values": {"is_altermagnet": false, "largest_spin_moment_within_a_sphere_μB": 2.62, "best_other_order_less_best_altermagnet_meV_per_magnetic_atom": -0.8}, "measured": ["Measured: ordered moment 2.37 μB (for Co, 2.2 K, neutron powder diffraction)."], "ground_state": {"method": "r²SCAN+U", "program": "dft", "energy_above_hull_meV_per_atom": 0, "magnetic_order": "antiferromagnetic"}, "notes_on_the_results": {"notes": ["In the calculated order, spins are opposed in all of the Co–Co pairs at 5.44 Å and in half at 5.49 Å. The real crystal's pattern can be another.", "It isn't an altermagnet, since a translation takes one spin's atoms to the other's, which makes the two spins' bands the same at every k-point. Of the orders that were searched, the best altermagnet lies 0.8 meV per Co higher. That compares the best order of each sort on the structure and k-points of the search's rougher runs, and so leaves out what each gains by relaxing."]}}